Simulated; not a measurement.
{"formula": "BaIrP", "space_group": "P2_13", "property": "surface energy and work function", "of": {"face": "(1 1 1)", "terminations": ["half a plane of Ba, with Ir at 0.68 Å beneath it as cut", "half a plane of Ba, with P at 0.57 Å beneath it as cut"]}, "method": {"name": "r²SCAN on a slab", "program": "dft", "known_error": "In our r²SCAN tests, work functions were 0.2 eV too low on average and up to 0.7 (37 faces of 16 crystals), and five elements' mean surface energies within 21% of measurement; compounds' are untested."}, "notes": ["The surface stress is rough: in our test on one face of a metal, it went from 0.8 to 1.9 N/m with the mesh and the thickness.", "The cut leaves half of one plane on each side, and a face that ends in a whole plane can have very different values.", "The cut breaks 10.9 Ba–Ir (3.07 to 3.39 Å), 10.9 Ba–P (3.18 to 3.41 Å), 8.2 Ba–Ba (3.98 Å) and 4.1 Ir–P (2.33 Å) bonds per nm², besides 6.1 Ba–P (3.69 Å) contacts, for the two new faces together.", "The slab's two sides differ, so its energy and stress are their means, and any pair of numbers is in the order of the terminations.", "The slab is bare and stoichiometric. A learned potential (PET-OMat) chose its cut and starting positions, from which r²SCAN relaxed it, with its middle held. A reconstruction may have been missed, and no other thickness was tried.", "The values leave out spin–orbit coupling.", "The remaining notes are on the crystal's structure and ground state.", "A real form can lie above another if it is made at high pressure or temperature. DFT can also misrank two forms, as r²SCAN puts rutile above anatase, and hcp Co above bcc."], "caution": "Some of these results are doubtful; see the notes after them.", "structure": {"cell": {"a": 6.501}, "sites": [["Ba", "4a", 0.1203, 0.1203, 0.1203], ["Ir", "4a", 0.8475, 0.8475, 0.8475], ["P", "4a", 0.4029, 0.4029, 0.4029]], "relaxed_in": "r²SCAN", "starting_structure": "a calculated one from the Materials Project", "slab": {"atoms": 72, "thickness_A": 11.3, "surface_cell": {"a": 9.19, "b": 15.92, "gamma": 90.0}}}, "values": {"mean_surface_energy_J_per_m2": 1.05, "work_function_eV": [3.16, 2.9], "mean_tensile_surface_stress_averaged_over_directions_N_per_m": 0.4, "outer_atoms_move_out_from_slab_middle_A": [{"Ba": -0.1}, {"Ba": 0.1}]}, "ground_state": {"method": "r²SCAN", "program": "dft", "energy_above_hull_meV_per_atom": 19, "magnetic_order": "none"}, "notes_on_the_results": {"notes": ["Relaxing moves Ba atoms by up to 1.2 Å, so the values are of a face that has rearranged, and may no longer end as it was cut.", "Another cut of this face gives 1.04 J/m², as the mean of its two sides.", "The remaining notes are on the crystal's structure and ground state.", "The crystal lies 19 meV per atom above another structure of this formula, one built by analogy with a form of BaPdP, in space group Cmce."]}, "run_times": {"this_property": ["The learned potential PET-OMat, first guess at the structure, which DFT may not use (12 atoms): 11 s on 4 vCPUs (AMD EPYC).", "The learned potential PET-OMat, screening and relaxations of candidate slabs, 3 runs (at most 112 atoms): from 43 s (1 face) to 2.2 min (7 faces) on 16 vCPUs (AMD EPYC), summing to 4.1 min.", "r²SCAN relaxation in a fixed cell, 6 runs (cell with vacuum): from 43 s (36 atoms, 16 k-points, 6 steps) to 5.2 min (72 atoms, 12 k-points, 8 steps) on 16 vCPUs, summing to 12 min.", "r²SCAN single point, 9 runs: from 36 s (12 atoms, 810 k-points) to 3.9 min (72 atoms, 24 k-points, cell with vacuum) on 16 vCPUs, summing to 12 min.", "r²SCAN single point (12 atoms, 648 k-points): 2.7 min on 4 vCPUs (AMD EPYC).", "Together these used 7.7 vCPU-hours.", "These runs were for 6 cuts of its faces together."]}}